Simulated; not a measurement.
{"property": "binding energies and charge levels of a defect pair", "host": "monoclinic HfO₂", "formula": "HfO2", "space_group": "P2_1/c", "defect": "Ca on a site of Hf next to Y on a site of Hf", "symbol": "Ca_Hf–Y_Hf", "method": "The defects' values and the gaps are calculated by DFT, and not measured. The main ones are the hybrid HSE06's, with PBE0's and r²SCAN's beside them where those were obtained. The program is the DFT code, a plane-wave PAW code, at 420 eV, with one mean-value k-point in each supercell. In every functional the cell is held at r²SCAN's lattice, and the host's sites and the distances between them are r²SCAN's. At each charge r²SCAN relaxed many starts in the small cell (sites, bonds made or broken, spins and random moves), and the best of those in the main cell. HSE06 then relaxed the best few at the charges that might be stable, with further starts where a carrier might settle on one atom. PBE0, whose gap is wider, relaxed HSE06's lowest states again. Charged cells have Kumagai and Oba's correction (Phys. Rev. B 89, 195205), by our own code, with the static permittivity. Band edges are the perfect crystal's in the same functional, a hybrid's from a coarse mesh plus r²SCAN's change to a fine one, and they aren't shifted to the measured gap. As a check of the size, r²SCAN's lowest structures were relaxed again in the large cell. There is no spin–orbit coupling, dispersion term or vibrational energy. Each run's spin is collinear and fixed. Open shells with no net spin were tried only on dangling bonds in a covalent crystal, or where some moments had turned over by themselves. Holes on separate anions were mostly tried only with parallel spins, so their net spin is undecided.", "known_error": "Against 60 measured levels of pairs, most of them in Si and none a deep one in an oxide, this method's HSE06 missed by 0.09 eV on average and by at most 0.42, so close levels or spins may be in the wrong order, and 14 of the 60 came out metastable or at or beyond a band's edge. Against 18 measured binding energies HSE06 missed by 0.21 eV on average and by at most 0.74, nearly always binding too strongly. Other functionals' values weren't checked against measurements. Levels in wide-gap oxides and nitrides are probably less sure, since they move with the share of exact exchange. The large cell moved about 95% of r²SCAN's levels and bindings by 0.09 eV or less, though it tends to move a layered host's further. Searching 61 defects again, with three times the random moves, found a lower state in HSE06 for 5 of them, by 0.2 to 0.5 eV, and at 7 of 183 stable charges.", "definitions": "The two parts are nearest neighbours of their kinds of site, and an interstitial lies beside its partner or on an atom beside it. A binding energy is the separate parts' energy less the pair's, so it's positive where they attract. At a fixed charge the parts share it in the cheapest way that their counted states allow, which may leave a hole (h⁺) or an electron (e⁻) to the crystal. At a given Fermi level each has its own stable charge, and electrons come and go at that level. A neutral defect is the lowest of its neutral state and its charged ones with their carriers given to the crystal, at the band's edge or self-trapped. Each charge has the lowest sites, shape and spin that were found for it, so a level may join states on unlike sites. Levels are thermodynamic. Stable charges, structures and unlabelled values are HSE06's. A level at or just beyond an edge is of a localised state, and may lie inside the real gap, above all where HSE06's is too narrow. Another functional's values are for the same charges, from its own valence band, and may lie outside its own gap. They're left out where no such state was obtained in it, or its lowest isn't counted. A state isn't counted if a carrier has over 30% of its weight spread on the far half of the atoms, so shallow, hydrogen-like levels are missing, and such a donor or acceptor shows as charged across the gap. Nor is one in which the host breaks down at an extreme charge, by joining its anions with more holes than the parts bring or by further atoms leaving their sites, though most that have a milder charge's shape do count, as do most pairs with v_O at +2. Such states weren't searched in full. A state's energy is its cell's less the perfect cell's, with its electrons exchanged at the valence band's top and no reservoir for its atoms. Its nearest atoms are in Å from its middle. An atom's moment is the spin in its share of the cell, which can be a neighbour's dangling bond's. A small v is a vacancy.", "notes_with_values_in_HSE06_unless_they_name_another_method": ["Some of these results are doubtful; see the notes after them."], "band_gap_eV": {"HSE06": 5.69, "PBE0": 6.45, "r2SCAN": 4.59}, "binding_energies": {"at_fixed_charge": [{"reaction": "Ca_Hf(0) + Y_Hf(0) → Ca_Hf–Y_Hf(0)", "binding_eV": {"HSE06": 0.8, "PBE0": 0.8}}, {"reaction": "Ca_Hf(0) + Y_Hf(-1) → Ca_Hf–Y_Hf(-1)", "binding_eV": {"HSE06": 0.49, "PBE0": 0.49, "r2SCAN": 0.5, "r2SCAN_in_the_large_cell": 0.5}}, {"reaction": "Ca_Hf(-2) + Y_Hf(-1) → Ca_Hf–Y_Hf(-3)", "binding_eV": {"HSE06": -0.38, "PBE0": -0.38, "r2SCAN": -0.38, "r2SCAN_in_the_large_cell": -0.37}}], "by_fermi_level_in_HSE06": [{"fermi_level": "the host's own trapped hole's", "reaction": "Ca_Hf(0) + Y_Hf(+1) + e⁻ → Ca_Hf–Y_Hf(0)", "doubt": "Undecided, since in HSE06 it would move by -1.7 eV with the rearranged states that aren't counted.", "binding_eV": {"HSE06": 0.65}}, {"fermi_level": "mid-gap", "reaction": "Ca_Hf(-2) + Y_Hf(-1) → Ca_Hf–Y_Hf(-3)", "binding_eV": {"HSE06": -0.38}}, {"fermi_level": "the conduction band's bottom", "reaction": "Ca_Hf(-2) + Y_Hf(-1) → Ca_Hf–Y_Hf(-3)", "binding_eV": {"HSE06": -0.38}}], "between_neutral_defects_in_HSE06": {"binding_eV": {"HSE06": 0.8}, "with_their_carriers_in_the_crystal": []}, "further_apart_in_r2SCAN": {"charge": -3, "about": "Some pairings beyond nearest neighbours, on the nearest pair's kinds of site, each relaxed once at its spin, with no search. A negative energy means that it's bound more strongly.", "pairings": [{"sites_apart_Å": 4.54, "energy_above_the_nearest_pair_eV": {"r2SCAN": -0.13}}]}}, "stable_charges_in_HSE06": [0, -1, -3], "charge_transition_levels": [{"transition": "(0/-1)", "above_valence_band_eV": {"HSE06": 0.78, "PBE0": 1.16, "r2SCAN": 0.13, "r2SCAN_in_the_large_cell": 0.14}, "below_conduction_band_in_HSE06_eV": 4.9}, {"transition": "(-1/-3)", "above_valence_band_eV": {"HSE06": 1.65, "PBE0": 2.04, "r2SCAN": 0.83, "r2SCAN_in_the_large_cell": 0.84}, "below_conduction_band_in_HSE06_eV": 4.03}], "levels_of_metastable_charges_between": [{"transition": "(-1/-2)", "above_valence_band_eV": {"HSE06": 2.08, "r2SCAN": 1.11}, "below_conduction_band_in_HSE06_eV": 3.6}, {"transition": "(-2/-3)", "above_valence_band_eV": {"HSE06": 1.22, "r2SCAN": 0.55}, "below_conduction_band_in_HSE06_eV": 4.46}], "parts_alone": {"Ca_Hf": {"stable_charges_in_HSE06": [0, -2], "charge_transition_levels": [{"transition": "(0/-2)", "above_valence_band_eV": {"HSE06": 1.22, "PBE0": 1.6, "r2SCAN": 0.4, "r2SCAN_in_the_large_cell": 0.41}, "below_conduction_band_in_HSE06_eV": 4.47}], "levels_of_metastable_charges_between": [{"transition": "(0/-1)", "above_valence_band_eV": {"HSE06": 1.55, "PBE0": 1.93, "r2SCAN": 0.52, "r2SCAN_in_the_large_cell": 0.55}, "below_conduction_band_in_HSE06_eV": 4.13}, {"transition": "(-1/-2)", "above_valence_band_eV": {"HSE06": 0.89, "PBE0": 1.27, "r2SCAN": 0.27, "r2SCAN_in_the_large_cell": 0.26}, "below_conduction_band_in_HSE06_eV": 4.8}]}, "Y_Hf": {"stable_charges_in_HSE06": [1, 0, -1], "charge_transition_levels": [{"transition": "(+1/0)", "above_valence_band_eV": {"HSE06": 0.25, "PBE0": 0.63}, "below_conduction_band_in_HSE06_eV": 5.44}, {"transition": "(0/-1)", "above_valence_band_eV": {"HSE06": 0.47, "PBE0": 0.85}, "below_conduction_band_in_HSE06_eV": 5.22}]}}, "states": [{"method": "HSE06", "charge": 0, "stable_for_fermi_levels_eV": [0.0, 0.78], "net_spin_μB": 1, "structure": "One O lies between the sites, with 1 O at 1.31 Å, 1 Ca at 2.39 Å, 1 Y at 2.46 Å and 1 Hf at 2.50 Å. One Ca lies on a 7-fold site of Hf, with 7 O at 2.14 to 2.47 Å. One Y lies on a 7-fold site of Hf, with 7 O at 2.17 to 2.46 Å. A 3-fold site of O is empty, 1.52 Å from the O, 2.22 Å from the Ca and 2.14 Å from the Y. Its largest moments, in μB, are 0.48 on O and 0.41 on O.", "energy_eV": {"HSE06": 25783.913}, "of_which_Kumagai_Oba_correction_eV": 0, "nearest_atoms": ["O -0.27 0.34 0.88", "Ca -1.34 -1.62 0.03", "Y 1.72 1.18 -0.30", "O -0.25 -0.46 1.92", "O -2.05 -3.01 -1.44", "O 0.41 2.75 0.42", "O 0.65 -2.45 0.43", "O 3.26 2.35 -1.37", "O 2.38 -0.38 1.15", "O 0.79 1.79 -2.22", "O -2.46 -3.05 1.33", "O 2.80 2.27 1.36", "O 2.76 -0.42 -1.56", "O -2.29 -0.28 -1.58", "Hf -0.94 0.84 -2.68", "O -2.87 -0.23 1.21", "Hf -1.83 0.87 2.75", "O -0.05 1.89 3.04", "O 0.29 -0.75 -3.12", "O -1.89 2.29 -1.32", "O -2.39 2.30 1.30"], "next_state_found": {"method": "HSE06", "higher_by_eV": {"HSE06": 0.1}, "net_spin_μB": 1, "structure": "One O lies between the sites, with 1 O at 1.32 Å, 1 Hf at 2.29 Å and 1 Ca at 2.34 Å. One Ca lies on a 7-fold site of Hf, with 7 O at 2.15 to 2.44 Å. One Y lies on a 7-fold site of Hf, with 6 O at 2.16 to 2.30 Å. A 3-fold site of O is empty, 1.05 Å from the O, 2.24 Å from the Ca and 2.26 Å from the Y. Its largest moments, in μB, are 0.44 on O, 0.37 on O and 0.11 on O."}}, {"method": "HSE06", "charge": -1, "stable_for_fermi_levels_eV": [0.78, 1.65], "net_spin_μB": 0, "structure": "One O lies between the sites, with 1 O at 1.45 Å, 1 Hf at 2.28 Å, 1 Ca at 2.29 Å and 1 Y at 2.40 Å. One Ca lies on a 7-fold site of Hf, with 7 O at 2.20 to 2.39 Å. One Y lies on a 7-fold site of Hf, with 7 O at 2.16 to 2.40 Å. A 3-fold site of O is empty, 1.56 Å from the O, 2.17 Å from the Ca and 2.04 Å from the Y.", "energy_eV": {"HSE06": 25784.695}, "of_which_Kumagai_Oba_correction_eV": 0.274, "nearest_atoms": ["O -0.30 0.33 0.88", "Ca -1.28 -1.56 0.04", "Y 1.65 1.13 -0.27", "O -0.34 -0.65 1.94", "O 0.48 2.84 0.35", "O -1.99 -3.00 -1.47", "O 0.71 -2.46 0.34", "O 2.43 -0.39 1.14", "O 0.82 1.76 -2.26", "O -2.43 -3.05 1.30", "O 2.82 2.25 1.33", "Hf -1.69 0.82 2.62", "O 3.26 2.32 -1.38", "O -2.28 -0.29 -1.63", "O 2.78 -0.44 -1.58", "Hf -0.91 0.83 -2.71", "O -2.92 -0.23 1.14", "O 0.02 1.90 3.01", "O 0.32 -0.77 -3.16", "O -2.34 2.30 1.25", "O -1.85 2.30 -1.36"], "next_state_found": {"method": "HSE06", "higher_by_eV": {"HSE06": 0.14}, "net_spin_μB": 0, "structure": "One O lies between the sites, with 1 O at 1.45 Å, 1 Hf at 2.26 Å, 1 Y at 2.27 Å and 1 Ca at 2.46 Å. One Ca lies on a 7-fold site of Hf, with 7 O at 2.20 to 2.46 Å. One Y lies on a 7-fold site of Hf, with 7 O at 2.16 to 2.32 Å. A 3-fold site of O is empty, 1.60 Å from the O, 2.03 Å from the Ca and 2.18 Å from the Y."}}, {"method": "HSE06", "charge": -2, "stable_for_fermi_levels_eV": null, "net_spin_μB": 1, "structure": "One Ca lies on a 7-fold site of Hf, with 7 O at 2.20 to 2.37 Å. One Y lies on a 7-fold site of Hf, with 7 O at 2.16 to 2.34 Å. Those two atoms are 3.57 Å apart. Its largest moments, in μB, are 0.85 on O.", "energy_eV": {"HSE06": 25786.777}, "of_which_Kumagai_Oba_correction_eV": 0.77}, {"method": "HSE06", "charge": -3, "stable_for_fermi_levels_eV": [1.65, 5.69], "net_spin_μB": 0, "structure": "One Ca lies on a 7-fold site of Hf, with 7 O at 2.20 to 2.42 Å. One Y lies on a 7-fold site of Hf, with 7 O at 2.16 to 2.34 Å. Those two atoms are 3.95 Å apart.", "energy_eV": {"HSE06": 25788.001}, "of_which_Kumagai_Oba_correction_eV": 1.42, "nearest_atoms": ["Ca -0.22 1.47 1.31", "Y 0.22 -1.47 -1.31", "O 2.08 -0.42 -0.99", "O 1.43 -3.13 -2.05", "O 1.67 0.40 1.65", "O 0.99 3.15 0.55", "O -1.03 0.02 -0.18", "O -0.48 0.04 -2.82", "O 1.01 -2.19 0.69", "O -1.43 -2.70 -0.26", "O 0.57 2.19 3.36", "O -0.95 -2.58 -3.00", "O -1.89 2.70 2.39", "O -1.41 -0.14 2.56", "O -1.43 2.65 -0.42"], "next_state_found": {"method": "HSE06", "higher_by_eV": {"HSE06": 0.14}, "net_spin_μB": 0, "structure": "One Ca lies on a 7-fold site of Hf, with 7 O at 2.18 to 2.38 Å. One Y lies on a 7-fold site of Hf, with 7 O at 2.17 to 2.38 Å. Those two atoms are 3.44 Å apart."}}], "search": {"charges_tried": [-5, -4, -3, -2, -1, 0, 1], "r2SCAN_relaxations_in_the_small_cell": 447, "r2SCAN_relaxations_in_the_main_cell": 43, "HSE06_relaxations": 39}, "host_crystal": {"lattice": "relaxed in r²SCAN", "primitive_cell_Å": ["5.1140 0.0000 -0.0063", "0.0000 5.1815 0.0000", "-0.8642 0.0000 5.2243"], "atoms_Å": ["Hf 0.8923 0.2168 1.5230", "Hf 3.3574 4.9648 3.6950", "Hf 3.7896 2.8075 1.0828", "Hf 0.4602 2.3740 4.1351", "O -0.1845 3.8465 2.7241", "O 4.4343 1.3350 2.4938", "O 4.0022 1.2557 5.1060", "O 0.2476 3.9258 0.1120", "O 1.6318 0.8613 3.4243", "O 2.6180 4.3202 1.7937", "O 2.1859 3.4521 4.4058", "O 2.0639 1.7294 0.8121"], "static_permittivity_in_r2SCAN_xx_yy_zz": [19.8, 18.3, 15.0], "supercells": {"small": {"atoms": 96, "nearest_image_Å": 10.6}, "main": {"atoms": 144, "nearest_image_Å": 12.4, "matrix": [[-1, 2, -1], [1, 2, 1], [2, -1, -1]], "k_point": [0.23, -0.23, -0.208]}, "large": {"atoms": 288, "nearest_image_Å": 15.9}}}, "notes_on_the_results": {"notes_with_values_in_HSE06_unless_they_name_another_method": ["Ca_Hf–Y_Hf(0) has more of the host's atoms off their sites than at -3, so its further carriers may be held by the rearranged host as much as by the defect.", "Ca_Hf–Y_Hf(-1) has more of the host's atoms off their sites than at -3, so its further carriers may be held by the rearranged host as much as by the defect.", "Ca_Hf–Y_Hf(+1) has a state in which atoms of the host have joined or left their sites to take the further holes, which isn't counted. It would lie under the less positive charges for a Fermi level below 0.31 eV.", "Ca_Hf(0) has more of the host's atoms off their sites than at -2, so its further carriers may be held by the rearranged host as much as by the defect.", "Ca_Hf(+1) has a state in which atoms of the host have joined or left their sites to take the further holes, which isn't counted. It would lie under the less positive charges for a Fermi level below 0.74 eV.", "Ca_Hf(+2) has a state in which atoms of the host have joined or left their sites to take the further holes, which isn't counted. It would lie under the less positive charges for a Fermi level below 0.63 eV.", "Y_Hf(+1) has a state in which atoms of the host have joined or left their sites to take the further holes, which isn't counted. It would lie under the less positive charges for a Fermi level below 0.79 eV. The state that is given lies 0.87 eV above it.", "Y_Hf(+2) has a state in which atoms of the host have joined or left their sites to take the further holes, which isn't counted. It would lie under the less positive charges for a Fermi level below 0.56 eV.", "In HSE06 the host traps a hole by itself, 0.10 eV from the band's edge, so a further one that a defect holds no more than 0.05 eV deeper isn't counted."]}, "run_times": ["search of many r²SCAN relaxations, four at a time, in the small cell, 10 runs (96 atoms): 1,695 to 7,120 s each on 16 vCPUs (AMD EPYC, Intel Xeon).", "r²SCAN relaxation, in the main cell, 45 runs: 77 to 518 s each on 8 vCPUs (AMD EPYC, Intel Xeon).", "HSE06 band edges, in the primitive cell (12 atoms): 17 s on 32 vCPUs (AMD EPYC).", "r²SCAN band edges, in the primitive cell, 2 runs (12 atoms): 8 to 42 s each on 32 vCPUs (AMD EPYC).", "HSE06 relaxation, in the main cell, 40 runs: 7 to 49 s each on one H100.", "r²SCAN relaxation, in the large cell: 94 s on 32 vCPUs (AMD EPYC).", "r²SCAN relaxation, in the large cell, 3 runs: 7 to 13 s each on one H100.", "PBE0 relaxation, in the main cell, 4 runs: 6 to 16 s each on one H100.", "PBE0 band edges, in the primitive cell (12 atoms): 15 s on 32 vCPUs (AMD EPYC)."]}